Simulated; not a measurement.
{"material": "amorphous SiO₂/largely crystalline HfO₂ with an oxide layer of 75% Ba and 25% Po", "family": "dipole layers between amorphous silica and largely crystalline hafnia", "design": {"dopant": "Ba", "codopant": "Po", "share": 25}, "added_cations_1e14_per_cm2": {"Ba": 5.44, "Po": 1.81}, "method": "Learned potentials made this structure. NEP89 quenched the two films, and PET-MAD relaxed them, and then, with every mass set to 25 u, melted the middle of the stack at 5000 K, held it at 3200 K for 4.5 ps, cooled it to 1400 K in 9 ps and then to 100 K, and relaxed it. r²SCAN at 500 eV (PAW, Γ point, dipole correction) then relaxed it for up to 12 steps, towards 0.12 eV/Å. Atoms tagged 0 stayed where the potentials put them, and those tagged 2 moved as one body. The undoped stacks' and crystalline oxides' values were calculated beforehand in the DFT code, with the same PAW files. A threshold shift is the vacuum step of a blank, which is the same stack with a layer of HfO₂, less this stack's.", "check_against_measurements": "This method missed its check: for six elements, differences between mean shifts were 0.32 V off, where 0.25 was allowed and predicting no change gives 0.44. That supports a large change's direction, and not its size. The other quantities are unchecked. No measured shift was compared for Ba. No measured shift was compared for Po.", "limits": "There is no silicon channel, gate metal or fixed charge, and the layer was put at the interface by hand. The potentials have no explicit long-range electrostatics. PET-MAD's energies favour large dipoles more than r²SCAN's do, so it probably exaggerates differences between layers. The slab's free faces can set its gap. The melt's height is fixed by an assumed volume for each oxide, which the added thickness mostly repeats.", "note": "This is one small glass. Its step scatters from glass to glass by 0.6 to 1.2 V, depending on the layer, so only the mean of many is a prediction. A state's shares are as the DFT code divides it among the atoms, and another division would give other shares.", "zero_of_the_shifts": "The blank only adds HfO₂ to HfO₂, which should shift nothing, yet its vacuum step lies 0.26 ± 0.05 V from that of the stack with no layer, for an unknown cause. So the zero of these shifts is unsure by about that much, and those from the blank were mostly more negative than the measured ones.", "threshold_shift_of_all_cells_V": {"mean": -1.208, "standard_error": 0.083, "cells": 128, "mean_from_the_stack_with_no_layer": -0.944}, "r2SCAN": {"vacuum_step_hafnia_less_silica_eV": -1.533, "slab_gap_eV": 3.339, "highest_filled_state_shares": {"O": 0.94, "Si": 0.05, "Hf": 0.0, "Ba": 0.01, "Po": 0.0}, "lowest_empty_state_shares": {"O": 0.5, "Si": 0.0, "Hf": 0.04, "Ba": 0.03, "Po": 0.42}, "threshold_shift_V": 0.15, "largest_force_left_eV_per_angstrom": 0.107, "dopants": {"Ba": {"effective_coordination_number": 5.9, "oxygen_bond_angstrom": 2.749, "share_of_its_oxygens_on_Si": 0.36, "share_of_its_oxygens_on_Hf": 0.64}, "Po": {"effective_coordination_number": 2.94, "oxygen_bond_angstrom": 1.998, "share_of_its_oxygens_on_Si": 0.0, "share_of_its_oxygens_on_Hf": 0.67}}, "Si_O_Si_bridges": 45, "oxygens_on_one_Si": 6, "O_O_bonds": 0}, "structure_from_the_learned_potentials": {"cell_angstrom": [10.5, 10.5, 30.0], "elements": "O O O O O O O O Si O Si O O O Si O Si O O Si O Si O O Si Si Si O O O Si O O O Si O Si O O O Si O O O O O O O O Si Si Si Si O Si O O O O Si O O Si O Si O Si O O O Si Si Hf O O Hf Hf O O O O Hf O O O O O Hf O Hf O O O O Hf O O Hf O Hf O Hf O O O O O O Hf O O O O Hf Hf Hf O Hf O O Hf O O O Hf O Hf O O O Hf Hf O O Hf O Hf O O O Hf O Hf O Ba Po O Ba O O O O Po Ba Ba O Ba O O O O Ba", "tags": "001010101101101100101000000111100101010101101000101000101111001110101011212122221212212111121121211212122211222212112122112122122122112111121211111111111111111111", "positions_angstrom": [[5.346, 7.885, 5.713], [6.791, 5.822, 6.114], [8.393, 9.759, 14.983], [0.037, 2.566, 6.929], [4.596, 6.077, 10.714], [3.437, 4.273, 8.348], [8.838, 5.095, 12.557], [1.665, 0.792, 5.96], [3.335, 9.282, 11.134], [7.195, 5.17, 9.984], [1.586, 2.216, 6.723], [9.258, 4.091, 20.504], [10.303, 7.003, 11.486], [2.336, 8.826, 7.459], [7.365, 0.851, 9.731], [1.872, 2.882, 10.38], [7.77, 0.373, 6.561], [4.191, 5.452, 6.089], [7.482, 5.317, 14.794], [1.474, 7.513, 7.936], [5.403, 1.694, 12.456], [8.383, 5.905, 6.383], [7.542, 0.557, 8.157], [5.347, 9.317, 7.909], [9.937, 8.491, 6.173], [5.214, 8.133, 9.024], [2.143, 9.734, 6.098], [2.664, 2.236, 12.807], [4.646, 9.198, 12.099], [3.834, 8.656, 9.741], [10.019, 10.443, 11.294], [5.153, 6.782, 8.108], [8.458, 3.424, 8.248], [2.754, 0.294, 10.999], [2.932, 2.97, 9.163], [6.168, 10.499, 10.394], [5.375, 6.476, 6.511], [7.177, 9.311, 12.557], [8.534, 5.994, 8.008], [2.153, 8.324, 11.762], [9.028, 3.075, 6.75], [6.915, 2.322, 10.271], [9.79, 4.779, 10.134], [8.937, 9.77, 6.262], [0.903, 4.779, 12.397], [9.098, 7.178, 5.636], [3.725, 9.862, 5.657], [1.899, 6.135, 7.156], [0.21, 9.347, 10.343], [8.52, 4.809, 9.118], [6.108, 9.213, 11.379], [2.922, 4.879, 6.917], [5.168, 9.394, 6.28], [10.449, 7.977, 7.627], [8.431, 9.082, 13.547], [0.84, 8.941, 5.394], [6.352, 8.08, 10.205], [4.311, 2.509, 9.967], [8.578, 7.469, 13.783], [1.985, 1.673, 11.497], [6.382, 10.398, 5.848], [2.355, 1.893, 8.109], [0.894, 7.939, 10.786], [5.742, 4.027, 11.753], [6.019, 5.528, 11.062], [8.192, 1.866, 6.053], [5.482, 2.557, 11.082], [2.261, 3.598, 6.125], [1.521, 7.192, 9.504], [8.988, 4.465, 5.898], [10.179, 5.366, 11.623], [7.807, 6.048, 13.427], [3.955, 2.366, 24.181], [10.359, 4.496, 17.116], [2.666, 4.119, 24.551], [5.711, 7.629, 18.905], [1.29, 4.117, 23.081], [0.167, 9.368, 22.785], [7.947, 5.861, 22.591], [7.942, 9.362, 22.59], [3.977, 0.867, 20.793], [3.952, 9.366, 24.182], [7.069, 6.01, 18.679], [5.42, 5.866, 22.783], [5.106, 7.616, 24.602], [6.732, 3.973, 20.955], [2.693, 9.366, 22.599], [4.206, 1.872, 14.192], [1.684, 5.666, 18.892], [0.207, 4.1, 19.066], [10.49, 0.265, 17.071], [7.911, 7.614, 24.543], [6.732, 0.739, 20.962], [6.609, 6.359, 12.382], [1.289, 7.618, 23.083], [6.843, 2.327, 18.916], [2.661, 0.616, 24.553], [2.915, 9.587, 20.542], [1.848, 7.619, 20.81], [3.957, 5.866, 24.179], [9.746, 9.04, 19.389], [6.541, 4.117, 23.076], [5.422, 7.563, 17.013], [10.352, 7.618, 24.606], [5.108, 4.116, 24.604], [2.663, 7.619, 24.554], [1.372, 2.36, 18.844], [1.416, 4.071, 20.911], [9.2, 9.366, 24.174], [2.697, 5.87, 22.598], [0.17, 2.368, 22.785], [5.416, 9.368, 22.786], [3.98, 3.874, 20.812], [9.202, 2.367, 24.175], [5.382, 2.374, 20.265], [0.209, 0.549, 19.098], [5.103, 0.617, 24.606], [2.602, 2.374, 20.395], [7.91, 0.618, 24.539], [10.35, 0.617, 24.603], [0.644, 7.598, 18.988], [7.089, 9.314, 18.627], [7.913, 4.119, 24.552], [9.722, 6.328, 19.579], [6.533, 0.618, 23.074], [7.944, 2.375, 22.591], [7.968, 9.519, 20.369], [0.173, 5.869, 22.79], [10.355, 4.115, 24.605], [1.423, 0.638, 20.898], [1.287, 0.617, 23.081], [9.202, 5.865, 24.177], [9.848, 1.996, 14.842], [2.536, 1.021, 15.364], [6.536, 7.618, 23.073], [7.047, 7.635, 20.863], [2.916, 5.626, 20.506], [4.398, 6.227, 19.459], [1.766, 9.533, 18.855], [2.695, 2.364, 22.599], [7.961, 5.721, 20.38], [5.418, 2.368, 22.786], [8.264, 2.351, 20.366], [9.273, 0.614, 20.594], [7.993, 2.669, 13.189], [0.515, 5.75, 15.697], [0.43, 1.202, 11.727], [7.957, 7.474, 16.529], [8.728, 0.544, 10.557], [0.329, 7.372, 16.973], [4.405, 3.68, 14.655], [4.446, 9.032, 19.551], [0.546, 0.442, 15.127], [4.656, 4.825, 16.942], [3.284, 5.209, 12.82], [2.45, 5.571, 15.647], [7.826, 1.197, 16.785], [4.066, 2.385, 18.774], [9.476, 2.282, 18.722], [9.688, 9.73, 12.721], [5.502, 1.126, 15.501], [4.109, 0.067, 17.32]]}, "structure_after_r2SCAN": {"cell_angstrom": [10.5, 10.5, 30.0], "elements": "O O O O O O O O Si O Si O O O Si O Si O O Si O Si O O Si Si Si O O O Si O O O Si O Si O O O Si O O O O O O O O Si Si Si Si O Si O O O O Si O O Si O Si O Si O O O Si Si Hf O O Hf Hf O O O O Hf O O O O O Hf O Hf O O O O Hf O O Hf O Hf O Hf O O O O O O Hf O O O O Hf Hf Hf O Hf O O Hf O O O Hf O Hf O O O Hf Hf O O Hf O Hf O O O Hf O Hf O Ba Po O Ba O O O O Po Ba Ba O Ba O O O O Ba", "tags": "001010101101101100101000000111100101010101101000101000101111001110101011212122221212212111121121211212122211222212112122112122122122112111121211111111111111111111", "positions_angstrom": [[5.346, 7.885, 5.713], [6.791, 5.822, 6.114], [8.436, 9.63, 14.946], [0.037, 2.566, 6.929], [4.578, 6.033, 10.703], [3.437, 4.273, 8.348], [8.822, 5.028, 12.515], [1.665, 0.792, 5.96], [3.319, 9.279, 11.117], [7.194, 5.169, 9.974], [1.586, 2.216, 6.723], [9.275, 3.896, 20.282], [10.278, 6.983, 11.449], [2.336, 8.826, 7.459], [7.374, 0.845, 9.724], [1.874, 2.887, 10.383], [7.77, 0.373, 6.561], [4.191, 5.452, 6.089], [7.469, 5.267, 14.718], [1.474, 7.513, 7.936], [5.379, 1.639, 12.387], [8.383, 5.905, 6.383], [7.542, 0.557, 8.157], [5.347, 9.317, 7.909], [9.937, 8.491, 6.173], [5.214, 8.133, 9.024], [2.143, 9.734, 6.098], [2.654, 2.221, 12.796], [4.622, 9.203, 12.095], [3.829, 8.64, 9.737], [10.016, 10.422, 11.255], [5.153, 6.782, 8.108], [8.458, 3.424, 8.248], [2.767, 0.297, 10.967], [2.932, 2.97, 9.163], [6.181, 10.49, 10.397], [5.375, 6.476, 6.511], [7.142, 9.252, 12.569], [8.534, 5.994, 8.008], [2.126, 8.337, 11.751], [9.028, 3.075, 6.75], [6.912, 2.316, 10.22], [9.805, 4.766, 10.11], [8.937, 9.77, 6.262], [0.909, 4.822, 12.408], [9.098, 7.178, 5.636], [3.725, 9.862, 5.657], [1.899, 6.135, 7.156], [0.214, 9.332, 10.295], [8.52, 4.809, 9.118], [6.089, 9.21, 11.38], [2.922, 4.879, 6.917], [5.168, 9.394, 6.28], [10.449, 7.977, 7.627], [8.436, 9.011, 13.493], [0.84, 8.941, 5.394], [6.337, 8.071, 10.212], [4.31, 2.491, 9.938], [8.609, 7.399, 13.712], [1.98, 1.659, 11.479], [6.382, 10.398, 5.848], [2.355, 1.893, 8.109], [0.877, 7.924, 10.767], [5.746, 3.99, 11.722], [6.007, 5.497, 11.034], [8.192, 1.866, 6.053], [5.496, 2.525, 11.034], [2.261, 3.598, 6.125], [1.524, 7.174, 9.5], [8.988, 4.465, 5.898], [10.168, 5.34, 11.606], [7.814, 6.012, 13.356], [3.975, 2.134, 23.98], [10.373, 4.286, 16.906], [2.686, 3.887, 24.35], [5.724, 7.436, 18.757], [1.31, 3.886, 22.881], [0.188, 9.136, 22.584], [7.967, 5.629, 22.39], [7.962, 9.131, 22.389], [3.985, 0.632, 20.643], [3.972, 9.134, 23.981], [7.032, 5.777, 18.487], [5.441, 5.635, 22.583], [5.126, 7.384, 24.402], [6.753, 3.75, 20.762], [2.714, 9.134, 22.398], [4.208, 1.736, 14.134], [1.7, 5.439, 18.684], [0.222, 3.858, 18.849], [10.519, 0.077, 16.874], [7.932, 7.383, 24.342], [6.76, 0.501, 20.761], [6.59, 6.327, 12.354], [1.309, 7.387, 22.882], [6.877, 2.125, 18.746], [2.681, 0.384, 24.352], [2.923, 9.367, 20.348], [1.85, 7.391, 20.608], [3.978, 5.634, 23.978], [9.767, 8.825, 19.163], [6.561, 3.886, 22.876], [5.384, 7.468, 16.874], [10.372, 7.387, 24.406], [5.128, 3.885, 24.403], [2.684, 7.387, 24.354], [1.394, 2.143, 18.63], [1.424, 3.835, 20.706], [9.22, 9.134, 23.973], [2.717, 5.638, 22.397], [0.19, 2.136, 22.584], [5.436, 9.136, 22.586], [3.994, 3.654, 20.561], [9.222, 2.135, 23.974], [5.395, 2.118, 20.055], [0.232, 0.323, 18.901], [5.124, 0.386, 24.405], [2.624, 2.138, 20.182], [7.93, 0.387, 24.338], [10.37, 0.385, 24.402], [0.667, 7.371, 18.772], [7.124, 9.114, 18.451], [7.933, 3.888, 24.351], [9.691, 6.144, 19.316], [6.553, 0.386, 22.873], [7.964, 2.143, 22.39], [8.009, 9.303, 20.191], [0.193, 5.637, 22.589], [10.375, 3.884, 24.404], [1.434, 0.408, 20.689], [1.307, 0.386, 22.88], [9.222, 5.633, 23.976], [9.813, 1.969, 14.806], [2.534, 0.96, 15.286], [6.556, 7.386, 22.872], [7.061, 7.413, 20.663], [2.904, 5.398, 20.317], [4.381, 6.074, 19.312], [1.798, 9.299, 18.642], [2.716, 2.132, 22.398], [7.965, 5.496, 20.175], [5.438, 2.136, 22.585], [8.29, 2.143, 20.191], [9.295, 0.39, 20.396], [7.595, 2.813, 13.592], [0.534, 5.524, 15.501], [0.451, 1.146, 11.724], [8.058, 7.334, 16.487], [8.744, 0.525, 10.51], [0.391, 7.156, 16.742], [4.664, 3.51, 14.587], [4.475, 8.848, 19.374], [0.537, 0.439, 14.972], [4.6, 4.662, 16.886], [3.332, 5.069, 12.805], [2.459, 5.341, 15.48], [7.803, 0.926, 16.702], [4.081, 2.078, 18.587], [9.501, 2.056, 18.55], [9.669, 9.658, 12.647], [5.531, 0.855, 15.313], [4.094, -0.413, 17.008]]}, "run_times": ["melt and quench of 2 cells with the learned potential PET-MAD, 64 runs (162 atoms): 1,970 to 12,846 s each on 4 vCPUs (AMD EPYC, Intel Xeon).", "r²SCAN relaxation, 128 runs (162 atoms): 371 to 2,532 s each on 16 vCPUs (AMD EPYC, Intel Xeon).", "HSE06 single point, 4 runs (162 atoms): 584 to 1,464 s each on 16 vCPUs (AMD EPYC, Intel Xeon)."]}